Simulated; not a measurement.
{"material": "amorphous ZrO₂ on Ga₂AsP", "family": "amorphous insulators on silicon, germanium and other cubic channels", "design": {"channel": "Ga2AsP", "host": "Zr", "guest": "Zr", "share": 0.3, "nitrogen": 0}, "what": "one periodic stack of amorphous ZrO₂ and Ga₂AsP(001), with two interfaces", "formula": "Ga48Zr40As20O92P20", "method": "A stack is periodic, with two abrupt interfaces on Ga₂AsP(001), and has no native oxide, interlayer, hydrogen or fixed charge. Both of the channel's faces end in Ga. The insulator has just enough extra anions to take the electrons of the faces' cut bonds. The channel is an unstrained, ordered cell of eight atoms, and not a random alloy. The insulator was melted and quenched between the faces by the learned potential PET-MAD, with every mass set to 25 u, under restraints that keep the channel whole, its back bonds free of anions, the anions apart and the film unpolarised. Then r²SCAN relaxed it for up to about eight steps at one k-point, with the channel's inner planes held, and lined up the two sides by the potentials at their atoms. The insulator's edges are medians over 6 cells of the glass alone, which PET-MAD quenched and r²SCAN relaxed. They are from PBE0 with 1/ε∞ of exact exchange, in one snapshot of PET-MAD's zero-point and 300 K vibrations. The channel's edges are HSE06's at r²SCAN's lattice, with the valence edge raised as spin–orbit coupling raises r²SCAN's. The code is our DFT code, but for the channel's lattice and spin–orbit shift and the glass's ε∞, which are VASP's.", "check_against_measurements": {"summary": "This method failed its check, against internal photoemission from one group on 12 channels and photoemission from seven groups on silicon. Between channels, a change in the insulator's conduction edge over the channel's valence edge was 0.68 eV off (root mean square), where 0.5 was allowed and predicting no change gives 0.70. A change of insulator was 0.69 eV off for electrons, against 0.64, and 0.87 for holes, against 0.92. Without silica, both were about twice as far off as predicting no change. Against internal photoemission, the conduction edges of insulators other than silica lay 0.5 eV too low on silicon, on average, and 0.5 eV too high on germanium. Barriers for holes were 0.7 eV too high on average, and Al₂O₃'s and HfO₂'s on silicon 0.9 to 2.3 eV too high. Nine of the alloy channels weren't compared, SiGe among them. The channel's gap, which the barrier for electrons subtracts, is unchecked, as are the density, the permittivity and the bonds.", "properties": {}}, "caveats": ["The potential feels no long-range field, and it sets where the ions near the interface end up, and so the interface's dipole. Melting eight pairs again in r²SCAN moved their mean barriers by up to 0.7 eV, and the standard errors leave that out.", "A stack has a gap if r²SCAN gives it over 0.3 eV at its one k-point. The others are averaged in, and the mean is unsound if they are the majority.", "By our own rule, a cell is partly crystallised if its cations' strongest Bragg peak is over half a perfect crystal's. Glassy ones have 0.15 to 0.4 of it, and some lie between.", "The hybrid's gaps of these glasses can miss those of real films by about 2 eV either way. Silica's is 9.9 eV against a measured 8.9 (Afanas'ev and Stesmans, 2000)."], "this_stack": {"electron_barrier_ev": 1.232, "hole_barrier_ev": 2.401, "r2scan_gap_at_one_k_point_ev": 1.889}, "mean_of_all_stacks": {"electron_barrier_ev": 1.178, "hole_barrier_ev": 2.454, "percent_with_a_gap": 100.0}, "partly_crystallised": false, "strongest_bragg_peak_of_the_cations": 0.393, "mean_atom_of_the_channel_faces": {"bonds_to_insulator_anions": 2.0, "bonds_to_insulator_cations": 0.0, "bonds_along_the_face": 0.0, "share_with_under_four_bonds": 0.062}, "largest_force_left_ev_angstrom": 0.651, "quench_ps": 13.8, "structure_from_learned_potential": {"lattice_angstrom": [[11.115, 0.0, 0.0], [0.0, 11.115, 0.0], [0.0, 0.0, 30.312]], "sites_fractional": [["Ga", 0.9785, 0.9916, 0.4604], ["Ga", 0.26, 0.2682, 0.4543], ["Ga", 0.9895, 0.436, 0.4652], ["Ga", 0.2502, 0.7718, 0.4522], ["Ga", 0.4569, 0.9893, 0.4704], ["Ga", 0.7602, 0.253, 0.4587], ["Ga", 0.4776, 0.4797, 0.4569], ["Ga", 0.7699, 0.7732, 0.4535], ["P", 0.1204, 0.3681, 0.4094], ["As", 0.3758, 0.1227, 0.4136], ["P", 0.1195, 0.8875, 0.4112], ["As", 0.3749, 0.6294, 0.4124], ["P", 0.6233, 0.372, 0.4148], ["As", 0.8686, 0.1197, 0.4101], ["P", 0.6178, 0.8853, 0.4178], ["As", 0.8843, 0.6116, 0.4188], ["Ga", 0.0001, 0.2427, 0.3654], ["Ga", 0.2454, 0.0036, 0.366], ["Ga", 0.004, 0.7458, 0.3687], ["Ga", 0.2444, 0.5023, 0.3668], ["Ga", 0.5075, 0.2482, 0.3673], ["Ga", 0.7376, 0.9974, 0.3668], ["Ga", 0.5086, 0.7542, 0.3683], ["Ga", 0.7459, 0.4996, 0.3691], ["P", 0.125, 0.125, 0.3209], ["As", 0.375, 0.375, 0.3209], ["P", 0.125, 0.625, 0.3209], ["As", 0.375, 0.875, 0.3209], ["P", 0.625, 0.125, 0.3209], ["As", 0.875, 0.375, 0.3209], ["P", 0.625, 0.625, 0.3209], ["As", 0.875, 0.875, 0.3209], ["Ga", 0.0044, 0.0, 0.275], ["Ga", 0.2456, 0.25, 0.275], ["Ga", 0.0044, 0.5, 0.275], ["Ga", 0.2456, 0.75, 0.275], ["Ga", 0.5044, 0.0, 0.275], ["Ga", 0.7456, 0.25, 0.275], ["Ga", 0.5044, 0.5, 0.275], ["Ga", 0.7456, 0.75, 0.275], ["P", 0.125, 0.375, 0.2292], ["As", 0.375, 0.125, 0.2292], ["P", 0.125, 0.875, 0.2292], ["As", 0.375, 0.625, 0.2292], ["P", 0.625, 0.375, 0.2292], ["As", 0.875, 0.125, 0.2292], ["P", 0.625, 0.875, 0.2292], ["As", 0.875, 0.625, 0.2292], ["Ga", 0.0044, 0.25, 0.1833], ["Ga", 0.2456, 0.0, 0.1833], ["Ga", 0.0044, 0.75, 0.1833], ["Ga", 0.2456, 0.5, 0.1833], ["Ga", 0.5044, 0.25, 0.1833], ["Ga", 0.7456, 0.0, 0.1833], ["Ga", 0.5044, 0.75, 0.1833], ["Ga", 0.7456, 0.5, 0.1833], ["P", 0.125, 0.125, 0.1375], ["As", 0.375, 0.375, 0.1375], ["P", 0.125, 0.625, 0.1375], ["As", 0.375, 0.875, 0.1375], ["P", 0.625, 0.125, 0.1375], ["As", 0.875, 0.375, 0.1375], ["P", 0.625, 0.625, 0.1375], ["As", 0.875, 0.875, 0.1375], ["Ga", 0.0033, 0.0034, 0.0918], ["Ga", 0.2513, 0.2463, 0.091], ["Ga", 0.0065, 0.4988, 0.0905], ["Ga", 0.2454, 0.7528, 0.0898], ["Ga", 0.5063, 0.9996, 0.0894], ["Ga", 0.7475, 0.2502, 0.0901], ["Ga", 0.5044, 0.5047, 0.0911], ["Ga", 0.746, 0.7481, 0.0912], ["P", 0.1323, 0.3721, 0.0436], ["As", 0.3862, 0.131, 0.0429], ["P", 0.127, 0.8864, 0.0459], ["As", 0.3819, 0.6331, 0.0417], ["P", 0.631, 0.3836, 0.0462], ["As", 0.8806, 0.1262, 0.0413], ["P", 0.6298, 0.8726, 0.0416], ["As", 0.8799, 0.6283, 0.0459], ["Ga", 0.0349, 0.2303, 0.9968], ["Ga", 0.2455, 0.0139, 0.9993], ["Ga", 0.9976, 0.7685, 0.0023], ["Ga", 0.2806, 0.4749, 0.0022], ["Ga", 0.5084, 0.2727, 0.9984], ["Ga", 0.7782, 0.9707, 0.9983], ["Ga", 0.5289, 0.7369, 0.9923], ["Ga", 0.7433, 0.5154, 0.0001], ["O", 0.9651, 0.584, 0.5615], ["Zr", 0.397, 0.8863, 0.9052], ["O", 0.6137, 0.9969, 0.664], ["O", 0.8469, 0.1976, 0.6878], ["O", 0.519, 0.4845, 0.8944], ["O", 0.1533, 0.1766, 0.5872], ["O", 0.7997, 0.4718, 0.6544], ["Zr", 0.144, 0.6421, 0.9079], ["O", 0.0853, 0.4068, 0.5172], ["O", 0.4974, 0.0453, 0.9004], ["O", 0.0047, 0.0821, 0.5093], ["O", 0.0429, 0.3018, 0.8598], ["O", 0.0158, 0.7685, 0.8866], ["O", 0.7906, 0.4303, 0.7612], ["O", 0.7666, 0.5148, 0.8547], ["O", 0.1241, 0.2966, 0.7733], ["Zr", 0.3596, 0.4209, 0.906], ["Zr", 0.9841, 0.4994, 0.6209], ["O", 0.4008, 0.7309, 0.7732], ["Zr", 0.2534, 0.4387, 0.5403], ["O", 0.8677, 0.9285, 0.666], ["Zr", 0.1174, 0.8949, 0.8537], ["Zr", 0.6524, 0.5948, 0.6591], ["O", 0.0049, 0.5358, 0.8731], ["O", 0.9158, 0.867, 0.8266], ["O", 0.3313, 0.92, 0.9621], ["O", 0.102, 0.8082, 0.5751], ["Zr", 0.6559, 0.1444, 0.9012], ["O", 0.1481, 0.781, 0.8036], ["Zr", 0.2978, 0.7883, 0.5531], ["O", 0.7907, 0.1376, 0.5939], ["O", 0.5289, 0.0763, 0.7382], ["O", 0.2657, 0.4755, 0.7719], ["O", 0.7867, 0.2035, 0.7908], ["Zr", 0.5952, 0.6669, 0.7844], ["Zr", 0.9693, 0.8227, 0.6261], ["O", 0.7384, 0.0111, 0.9406], ["O", 0.6703, 0.5856, 0.589], ["Zr", 0.1779, 0.3657, 0.7135], ["O", 0.1686, 0.4772, 0.6108], ["O", 0.7713, 0.6848, 0.699], ["O", 0.3857, 0.9764, 0.6699], ["Zr", 0.3966, 0.1325, 0.8516], ["O", 0.6046, 0.2315, 0.9529], ["O", 0.3202, 0.595, 0.5622], ["O", 0.0196, 0.5596, 0.7846], ["Zr", 0.4548, 0.4243, 0.7428], ["O", 0.7012, 0.7207, 0.5038], ["O", 0.0855, 0.6745, 0.9663], ["Zr", 0.1137, 0.1615, 0.8995], ["O", 0.4778, 0.5305, 0.6308], ["O", 0.8038, 0.4764, 0.9456], ["O", 0.6161, 0.7739, 0.6422], ["O", 0.6313, 0.9467, 0.5712], ["Zr", 0.4358, 0.933, 0.7671], ["O", 0.9108, 0.8454, 0.4801], ["Zr", 0.8758, 0.0327, 0.8021], ["O", 0.8567, 0.8032, 0.5747], ["O", 0.1318, 0.1835, 0.6986], ["Zr", 0.1169, 0.4328, 0.822], ["O", 0.242, 0.5114, 0.8611], ["Zr", 0.637, 0.1272, 0.5583], ["Zr", 0.6987, 0.1714, 0.734], ["Zr", 0.8571, 0.907, 0.9023], ["O", 0.3657, 0.2752, 0.7079], ["O", 0.3312, 0.4103, 0.4773], ["O", 0.3882, 0.3666, 0.9723], ["Zr", 0.9816, 0.0768, 0.684], ["O", 0.8858, 0.326, 0.4881], ["O", 0.7682, 0.9996, 0.7469], ["Zr", 0.7766, 0.2824, 0.6309], ["O", 0.2518, 0.5244, 0.9444], ["O", 0.3281, 0.1375, 0.7912], ["O", 0.3225, 0.958, 0.5778], ["O", 0.7853, 0.7375, 0.8899], ["Zr", 0.8902, 0.6683, 0.8404], ["O", 0.2507, 0.7812, 0.8858], ["Zr", 0.3055, 0.5817, 0.6372], ["O", 0.5876, 0.8304, 0.747], ["Zr", 0.9946, 0.734, 0.5299], ["O", 0.5796, 0.7053, 0.8455], ["O", 0.096, 0.9482, 0.6522], ["O", 0.9885, 0.6661, 0.6512], ["O", 0.6899, 0.1573, 0.499], ["O", 0.5381, 0.5041, 0.5111], ["O", 0.7898, 0.6675, 0.784], ["Zr", 0.6709, 0.7585, 0.5635], ["O", 0.0098, 0.0103, 0.8994], ["Zr", 0.637, 0.6194, 0.9014], ["O", 0.9909, 0.2762, 0.9401], ["O", 0.6365, 0.6198, 0.9726], ["Zr", 0.4703, 0.147, 0.6783], ["O", 0.1678, 0.7132, 0.5017], ["O", 0.4283, 0.9446, 0.8303], ["O", 0.4591, 0.0917, 0.5185], ["Zr", 0.2381, 0.6668, 0.7675], ["O", 0.029, 0.4533, 0.6948], ["O", 0.068, 0.0668, 0.82], ["Zr", 0.4911, 0.9166, 0.6156], ["O", 0.7744, 0.0309, 0.8588], ["O", 0.7682, 0.2844, 0.8747], ["O", 0.6407, 0.3139, 0.5829], ["Zr", 0.8823, 0.5503, 0.7339], ["Zr", 0.0336, 0.2292, 0.5427], ["O", 0.3148, 0.766, 0.6294], ["O", 0.3788, 0.3362, 0.5688], ["Zr", 0.1651, 0.1138, 0.7652], ["Zr", 0.681, 0.3594, 0.8165], ["O", 0.352, 0.8643, 0.4892], ["O", 0.003, 0.0247, 0.7434], ["O", 0.6215, 0.2471, 0.6742], ["O", 0.9393, 0.3294, 0.598], ["O", 0.5829, 0.301, 0.7595], ["Zr", 0.5389, 0.4576, 0.5716], ["O", 0.2055, 0.7128, 0.7059], ["O", 0.2444, 0.0265, 0.8795], ["O", 0.2608, 0.9513, 0.7418], ["O", 0.307, 0.4889, 0.6926], ["O", 0.4803, 0.778, 0.5664], ["Zr", 0.7062, 0.8743, 0.6971], ["Zr", 0.8925, 0.3932, 0.8997], ["O", 0.5511, 0.2331, 0.8482], ["O", 0.1523, 0.1298, 0.9678], ["O", 0.5123, 0.7624, 0.9304], ["O", 0.2192, 0.2171, 0.5104], ["O", 0.5547, 0.5537, 0.7157], ["O", 0.2886, 0.2594, 0.8841], ["Zr", 0.2394, 0.8747, 0.6796], ["Zr", 0.3225, 0.1414, 0.5632], ["O", 0.5413, 0.4909, 0.799], ["O", 0.4737, 0.1218, 0.6076], ["O", 0.8898, 0.8643, 0.971]]}, "structure_after_r2scan": {"lattice_angstrom": [[11.115, 0.0, 0.0], [0.0, 11.115, 0.0], [0.0, 0.0, 30.312]], "sites_fractional": [["Ga", 0.978, 0.9846, 0.4634], ["Ga", 0.2596, 0.2601, 0.4506], ["Ga", 0.0008, 0.4424, 0.464], ["Ga", 0.2531, 0.7696, 0.4546], ["Ga", 0.4535, 0.9917, 0.4725], ["Ga", 0.7714, 0.2584, 0.4607], ["Ga", 0.4814, 0.4844, 0.457], ["Ga", 0.773, 0.7707, 0.4549], ["P", 0.1216, 0.3663, 0.4075], ["As", 0.3796, 0.1176, 0.4122], ["P", 0.1205, 0.8851, 0.4135], ["As", 0.376, 0.6313, 0.4121], ["P", 0.6305, 0.3765, 0.417], ["As", 0.8709, 0.1172, 0.4123], ["P", 0.6211, 0.8856, 0.4189], ["As", 0.8875, 0.6113, 0.4192], ["Ga", 0.9986, 0.2409, 0.3653], ["Ga", 0.2444, 0.0011, 0.3661], ["Ga", 0.0054, 0.7465, 0.3691], ["Ga", 0.2454, 0.5027, 0.3664], ["Ga", 0.5102, 0.2504, 0.3683], ["Ga", 0.738, 0.9984, 0.3673], ["Ga", 0.511, 0.7565, 0.3684], ["Ga", 0.7477, 0.5015, 0.3688], ["P", 0.125, 0.125, 0.3209], ["As", 0.375, 0.375, 0.3209], ["P", 0.125, 0.625, 0.3209], ["As", 0.375, 0.875, 0.3209], ["P", 0.625, 0.125, 0.3209], ["As", 0.875, 0.375, 0.3209], ["P", 0.625, 0.625, 0.3209], ["As", 0.875, 0.875, 0.3209], ["Ga", 0.0044, 0.0, 0.275], ["Ga", 0.2456, 0.25, 0.275], ["Ga", 0.0044, 0.5, 0.275], ["Ga", 0.2456, 0.75, 0.275], ["Ga", 0.5044, 0.0, 0.275], ["Ga", 0.7456, 0.25, 0.275], ["Ga", 0.5044, 0.5, 0.275], ["Ga", 0.7456, 0.75, 0.275], ["P", 0.125, 0.375, 0.2292], ["As", 0.375, 0.125, 0.2292], ["P", 0.125, 0.875, 0.2292], ["As", 0.375, 0.625, 0.2292], ["P", 0.625, 0.375, 0.2292], ["As", 0.875, 0.125, 0.2292], ["P", 0.625, 0.875, 0.2292], ["As", 0.875, 0.625, 0.2292], ["Ga", 0.0044, 0.25, 0.1833], ["Ga", 0.2456, 0.0, 0.1833], ["Ga", 0.0044, 0.75, 0.1833], ["Ga", 0.2456, 0.5, 0.1833], ["Ga", 0.5044, 0.25, 0.1833], ["Ga", 0.7456, 0.0, 0.1833], ["Ga", 0.5044, 0.75, 0.1833], ["Ga", 0.7456, 0.5, 0.1833], ["P", 0.125, 0.125, 0.1375], ["As", 0.375, 0.375, 0.1375], ["P", 0.125, 0.625, 0.1375], ["As", 0.375, 0.875, 0.1375], ["P", 0.625, 0.125, 0.1375], ["As", 0.875, 0.375, 0.1375], ["P", 0.625, 0.625, 0.1375], ["As", 0.875, 0.875, 0.1375], ["Ga", 0.003, 0.0022, 0.0915], ["Ga", 0.2493, 0.2455, 0.0905], ["Ga", 0.007, 0.4978, 0.09], ["Ga", 0.2452, 0.7506, 0.0898], ["Ga", 0.5058, 0.998, 0.0893], ["Ga", 0.747, 0.2481, 0.0903], ["Ga", 0.5039, 0.5033, 0.0916], ["Ga", 0.746, 0.7468, 0.0915], ["P", 0.1291, 0.3679, 0.0421], ["As", 0.3787, 0.1237, 0.0428], ["P", 0.1231, 0.8798, 0.046], ["As", 0.3782, 0.6251, 0.0417], ["P", 0.6257, 0.3786, 0.0473], ["As", 0.8755, 0.1206, 0.0414], ["P", 0.626, 0.8655, 0.042], ["As", 0.8755, 0.6241, 0.0461], ["Ga", 0.0284, 0.2222, 0.9966], ["Ga", 0.2377, 0.0057, 0.9982], ["Ga", 0.9941, 0.7611, 0.0016], ["Ga", 0.2793, 0.4677, 0.9998], ["Ga", 0.5017, 0.2649, 0.0002], ["Ga", 0.7746, 0.9617, 0.9988], ["Ga", 0.5268, 0.7238, 0.9935], ["Ga", 0.7392, 0.5067, 0.0011], ["O", 0.9874, 0.582, 0.57], ["Zr", 0.3802, 0.8702, 0.9037], ["O", 0.6051, 0.0191, 0.6607], ["O", 0.8324, 0.2116, 0.6886], ["O", 0.512, 0.4698, 0.8847], ["O", 0.1499, 0.1865, 0.5857], ["O", 0.7995, 0.4956, 0.6588], ["Zr", 0.1303, 0.6261, 0.9076], ["O", 0.107, 0.4194, 0.514], ["O", 0.4804, 0.0308, 0.9014], ["O", 0.9982, 0.081, 0.5117], ["O", 0.0173, 0.2862, 0.8594], ["O", 0.001, 0.7522, 0.8852], ["O", 0.7577, 0.4013, 0.7483], ["O", 0.7439, 0.509, 0.8597], ["O", 0.1325, 0.2927, 0.776], ["Zr", 0.3491, 0.3997, 0.9026], ["Zr", 0.9894, 0.5074, 0.6332], ["O", 0.3907, 0.7453, 0.7707], ["Zr", 0.2768, 0.4711, 0.529], ["O", 0.8576, 0.9493, 0.6642], ["Zr", 0.1012, 0.8784, 0.8509], ["Zr", 0.6568, 0.6238, 0.6579], ["O", 0.9866, 0.5224, 0.8772], ["O", 0.9004, 0.8563, 0.8271], ["O", 0.3173, 0.9073, 0.9608], ["O", 0.1005, 0.8143, 0.5775], ["Zr", 0.6387, 0.1269, 0.9045], ["O", 0.128, 0.7705, 0.7984], ["Zr", 0.2985, 0.7932, 0.5565], ["O", 0.7768, 0.155, 0.5987], ["O", 0.5247, 0.0881, 0.7373], ["O", 0.1854, 0.5052, 0.7702], ["O", 0.8056, 0.2002, 0.7963], ["Zr", 0.5701, 0.678, 0.7816], ["Zr", 0.9569, 0.8342, 0.6274], ["O", 0.7265, 0.9959, 0.9416], ["O", 0.659, 0.5996, 0.588], ["Zr", 0.1779, 0.3889, 0.7148], ["O", 0.172, 0.4754, 0.646], ["O", 0.7704, 0.7192, 0.6967], ["O", 0.376, 0.9992, 0.6689], ["Zr", 0.3731, 0.1139, 0.8534], ["O", 0.6024, 0.2079, 0.9589], ["O", 0.298, 0.6022, 0.5772], ["O", 0.9549, 0.5361, 0.7932], ["Zr", 0.4964, 0.4169, 0.7309], ["O", 0.6887, 0.7194, 0.5023], ["O", 0.0839, 0.6646, 0.9669], ["Zr", 0.0948, 0.15, 0.8987], ["O", 0.4782, 0.5347, 0.6381], ["O", 0.8173, 0.4455, 0.9539], ["O", 0.6091, 0.796, 0.6404], ["O", 0.6269, 0.9589, 0.5693], ["Zr", 0.4233, 0.9472, 0.7655], ["O", 0.9141, 0.8365, 0.4838], ["Zr", 0.8679, 0.0303, 0.8021], ["O", 0.8534, 0.7954, 0.5747], ["O", 0.1221, 0.1994, 0.6991], ["Zr", 0.087, 0.426, 0.822], ["O", 0.2232, 0.4859, 0.8613], ["Zr", 0.6297, 0.1424, 0.5605], ["Zr", 0.7064, 0.204, 0.7431], ["Zr", 0.8447, 0.8958, 0.9012], ["O", 0.3621, 0.2897, 0.7072], ["O", 0.3406, 0.3969, 0.4702], ["O", 0.3876, 0.3585, 0.9699], ["Zr", 0.9738, 0.0973, 0.6815], ["O", 0.9024, 0.3291, 0.4894], ["O", 0.7578, 0.0152, 0.7476], ["Zr", 0.7729, 0.3035, 0.6329], ["O", 0.2525, 0.5147, 0.9419], ["O", 0.3217, 0.1157, 0.7899], ["O", 0.3168, 0.9692, 0.5786], ["O", 0.7656, 0.7297, 0.8907], ["Zr", 0.8715, 0.6549, 0.8394], ["O", 0.2353, 0.7649, 0.8831], ["Zr", 0.3062, 0.6001, 0.6492], ["O", 0.5771, 0.8445, 0.7456], ["Zr", 0.0032, 0.7247, 0.5343], ["O", 0.552, 0.7066, 0.8457], ["O", 0.0839, 0.964, 0.6505], ["O", 0.9875, 0.6829, 0.6544], ["O", 0.6904, 0.1827, 0.5034], ["O", 0.4725, 0.5295, 0.5166], ["O", 0.7581, 0.6571, 0.7849], ["Zr", 0.6657, 0.7727, 0.5611], ["O", 0.9985, 0.9948, 0.8977], ["Zr", 0.6152, 0.6255, 0.899], ["O", 0.9787, 0.257, 0.9395], ["O", 0.6318, 0.6063, 0.9709], ["Zr", 0.4715, 0.1591, 0.6793], ["O", 0.1812, 0.6971, 0.5055], ["O", 0.4232, 0.9377, 0.8295], ["O", 0.4574, 0.0998, 0.5188], ["Zr", 0.2324, 0.6767, 0.7595], ["O", 0.0061, 0.4607, 0.7051], ["O", 0.0616, 0.0536, 0.8182], ["Zr", 0.4863, 0.9307, 0.6155], ["O", 0.761, 0.0232, 0.8599], ["O", 0.7333, 0.2783, 0.8789], ["O", 0.6296, 0.3343, 0.5867], ["Zr", 0.8474, 0.5386, 0.7351], ["Zr", 0.0443, 0.2345, 0.5368], ["O", 0.335, 0.7857, 0.631], ["O", 0.3628, 0.3538, 0.5666], ["Zr", 0.1535, 0.1152, 0.763], ["Zr", 0.6184, 0.3721, 0.8345], ["O", 0.3474, 0.8686, 0.4913], ["O", 0.9911, 0.0367, 0.7405], ["O", 0.6018, 0.2951, 0.6865], ["O", 0.9349, 0.3442, 0.6067], ["O", 0.5687, 0.2907, 0.7767], ["Zr", 0.5246, 0.4744, 0.5772], ["O", 0.2096, 0.7182, 0.6954], ["O", 0.2312, 0.0082, 0.8788], ["O", 0.2465, 0.9453, 0.7382], ["O", 0.3345, 0.5179, 0.7104], ["O", 0.4779, 0.7864, 0.5646], ["Zr", 0.6987, 0.8985, 0.6976], ["Zr", 0.8756, 0.3766, 0.9005], ["O", 0.5063, 0.2411, 0.8621], ["O", 0.1417, 0.1189, 0.968], ["O", 0.4961, 0.7506, 0.9327], ["O", 0.2137, 0.2027, 0.5056], ["O", 0.5829, 0.5755, 0.7164], ["O", 0.2632, 0.242, 0.8864], ["Zr", 0.2337, 0.8926, 0.6736], ["Zr", 0.3178, 0.1523, 0.5622], ["O", 0.5151, 0.5007, 0.7922], ["O", 0.4689, 0.1403, 0.6067], ["O", 0.8858, 0.8573, 0.9709]]}, "definitions": "The barrier for holes is the channel's valence edge less the insulator's, and that for electrons is the insulator's conduction edge less the channel's. By our own rule, the glass's valence edge passes over one filled level for every 20 anions, which in oxides usually puts it 0.2 to 0.7 eV under the highest, and with nitrogen can put it further. Its conduction edge passes over up to as many empty levels that are spread over fewer than ten atoms.", "run_times": ["r²SCAN and HSE06 on the channel's crystal in our DFT code (8 atoms): 49 s on 16 vCPUs (AMD EPYC).", "melt, quench and vibrations of the glass with PET-MAD, 6 runs (99 atoms): 888 to 1,535 s each on 4 vCPUs (AMD EPYC, Intel Xeon).", "r²SCAN relaxation of the glass in our DFT code, 6 runs (99 atoms): 70 to 394 s each on 16 vCPUs (AMD EPYC, Intel Xeon).", "levels of the glass in our DFT code, once with HSE06 and twice with dielectric-dependent PBE0, 6 runs (99 atoms): 195 to 486 s each on 16 vCPUs (AMD EPYC, Intel Xeon).", "melt and quench of the insulator on the channel with PET-MAD, 10 runs (220 atoms): 690 to 1,530 s each on 16 vCPUs (AMD EPYC, Intel Xeon).", "r²SCAN relaxation of the stack in our DFT code, 10 runs (220 atoms): 178 to 397 s each on 16 vCPUs (AMD EPYC, Intel Xeon)."]}